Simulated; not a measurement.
{"formula": "C4H9NO4S", "space_group": "Pc", "property": "effective masses", "method": {"name": "r²SCAN+rVV10 without spin–orbit coupling or phonons, as the bare bands' conductivity masses, averaged over each edge's carriers at 300 K", "program": "The DFT code and BoltzTraP2 26.3.1", "known_error": "We have no test on crystals of molecules, whose masses depend strongly on the functional, and whose real carriers often hop as small polarons."}, "notes": ["A carrier's mass is the harmonic mean over directions.", "The distance to the next band is the least at one k-point, among the states within 0.1 eV of the edge.", "Coordinates of k are in the reciprocal axes of the conventional cell.", "The remaining notes are on the crystal's structure and ground state.", "In a crystal of molecules, the gap in r²SCAN+rVV10 was typically 35 to 45% narrower than by G₀W₀ in our tests."], "values": {"electron_mass_mₑ": 2.8, "electron_masses_by_direction_mₑ": {"at 12° from c": 1.8, "at 12° from the normal to the bc plane": 3.2, "along b": 5.0}, "electron_density_of_states_mass_mₑ": 3.0, "effective_density_of_conduction_states_at_300_K_per_cm3": 1.3e+20, "conduction_bottom_at": "zone-boundary point k = (0.5, 0.5, 0)", "distance_to_the_next_conduction_band_eV": 0.15, "hole_mass_mₑ": 2.5, "hole_masses_by_direction_mₑ": {"at 12° from a": 1.5, "along b": 2.9, "at 12° from the normal to the ab plane": 5.0}, "hole_density_of_states_mass_mₑ": 2.5, "effective_density_of_valence_states_at_300_K_per_cm3": 1e+20, "valence_top_at": "Γ", "distance_to_the_next_valence_band_eV": 0.0}, "structure": {"cell": {"a": 6.781, "b": 4.778, "c": 12.152, "beta": 117.74}, "sites": [["C", "2a", 0, 0.0154, 0], ["C", "2a", 0.1924, 0.1767, 0.5185], ["C", "2a", 0.6147, 0.1656, 0.2205], ["C", "2a", 0.8113, 0.0177, 0.7419], ["H", "2a", 0.0575, 0.1479, 0.0826], ["H", "2a", 0.2977, 0.3577, 0.7655], ["H", "2a", 0.3454, 0.1835, 0.8967], ["H", "2a", 0.3687, 0.4611, 0.3983], ["H", "2a", 0.4361, 0.4712, 0.1199], ["H", "2a", 0.5527, 0.3327, 0.8787], ["H", "2a", 0.7605, 0.1486, 0.6592], ["H", "2a", 0.8617, 0.1121, 0.494], ["H", "2a", 0.9502, 0.1128, 0.2507], ["O", "2a", 0.2317, 0.37, 0.5978], ["O", "2a", 0.2991, 0.1406, 0.4591], ["O", "2a", 0.5019, 0.1363, 0.2737], ["O", "2a", 0.579, 0.3591, 0.136], ["N", "2a", 0.3898, 0.3545, 0.8608], ["S", "2a", 0.9029, 0.2555, 0.871]], "relaxed_in": "r²SCAN+rVV10", "starting_structure": "a measured one from the Crystallography Open Database"}, "ground_state": {"method": "r²SCAN+rVV10", "program": "dft", "energy_above_hull_meV_per_atom": 98, "magnetic_order": "none"}, "notes_on_the_results": {"notes": ["The remaining notes are on the crystal's structure and ground state.", "Its volume ends 5% smaller than in the measured structure from which it began. The calculation leaves out thermal and zero-point expansion."]}, "run_times": {"this_property": ["r²SCAN+rVV10 single point with band energies, 6 runs (38 atoms, 32 k-points): from 8 s (bands at 26 k-points) to 32 s (bands at 292 k-points) on 16 vCPUs (AMD EPYC), summing to 2.1 min.", "BoltzTraP2, band interpolation and Boltzmann transport (38 atoms, 4 bands, 573 irreducible k-points): 25 s on 4 vCPUs (AMD EPYC).", "Together these used 36 vCPU-minutes."]}}